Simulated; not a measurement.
{"formula": "MnAl5", "space_group": "Pmma", "property": "altermagnetism and spin splitting", "method": {"name": "r²SCAN", "program": "dft", "known_error": "Its classing of a given order agreed with a second analysis for all 137 antiferromagnets in our tests, so it is as sure as the calculated order and structure."}, "notes": ["The remaining notes are on the crystal's structure and ground state.", "r²SCAN can give a metal moments that are too large, or that the real one lacks, and can choose the wrong order."], "caution": "The crystal's structure or ground state is in some doubt; see the notes after the results.", "structure": {"cell": {"a": 8.575, "b": 2.938, "c": 7.29}, "sites": [["Mn", "2e", 0.25, 0, 0.1801], ["Al", "2a", 0, 0, 0], ["Al", "2e", 0.25, 0, 0.5402], ["Al", "2f", 0.25, 0.5, 0.8737], ["Al", "4j", 0.0311, 0.5, 0.3221]], "relaxed_in": "r²SCAN", "starting_structure": "a calculated one from the Alexandria database"}, "values": {"is_altermagnet": false, "largest_spin_moment_within_a_sphere_μB": 2.63}, "ground_state": {"method": "r²SCAN", "program": "dft", "energy_above_hull_meV_per_atom": 86, "magnetic_order": "antiferromagnetic"}, "notes_on_the_results": {"notes": ["In the calculated order, spins are parallel out to 2.94 Å, and opposed in half of the Mn–Mn pairs at 5.03 Å and in half at 5.82 Å. The real crystal's pattern can be another.", "It isn't an altermagnet, since a translation takes one spin's atoms to the other's, which makes the two spins' bands the same at every k-point. None of the orders that were searched is one.", "The remaining notes are on the crystal's structure and ground state.", "In its magnetic order, a distortion shifts atoms by up to 0.01 Å, which is averaged out in the structure that is given."]}}